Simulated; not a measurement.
{"formula": "ScNi2B2", "space_group": "I4/mmm", "property": "magnetic ground state among collinear orders", "method": {"name": "r²SCAN", "program": "dft", "known_error": "On metals of V to Ni other than oxides and halides in our tests, it told rightly whether a magnet has a net moment or is an antiferromagnet in 82 of 96, made strong magnets' net moments 14% too large on average, and gave moments to 13 of 22 that have no magnetic order. Its competing phases and elements may have used any of our builds. Put on one zero, their energies agreed within 0.13 meV per atom in nine of ten, but about one magnetic run in fifty ended in another state."}, "notes": ["The moments are spins alone, and a site's is that within a sphere whose radius is about 0.4 of its atom's shortest bond.", "The polarisation is averaged over about 0.1 eV.", "Moments that are too large can reverse the polarisation's sign, as they do in iron.", "In our tests r²SCAN made most magnetic metals' net moments too large, a few by over half. A weak moment can be several times too large, and even a large one may not be real."], "caution": "Some of these results are doubtful; see the notes after them.", "structure": {"cell": {"a": 3.43, "c": 8.587}, "sites": [["Sc", "2a", 0, 0, 0], ["Ni", "4d", 0, 0.5, 0.25], ["B", "4e", 0, 0, 0.3945]], "relaxed_in": "r²SCAN", "starting_structure": "a calculated one from the Alexandria database"}, "values": {"magnetic_order": "ferromagnetic", "kind_of_order_is_decided_in_this_method": false, "net_moment_μB_per_formula_unit": 0.3, "magnetisation_T": 0.069, "site_moments_μB": {"Ni": 0.12}, "spin_polarisation_at_fermi_level_percent": 13, "list_of_orders": [{"order": "parallel spins", "energy_meV_per_magnetic_atom": 0}, {"order": "no moments", "energy_meV_per_magnetic_atom": 1.9}]}, "ground_state": {"method": "r²SCAN", "program": "dft", "energy_above_hull_meV_per_atom": 17}, "notes_on_the_results": {"notes": ["By their coarse meshes of k-points, the list's energies can be several meV off.", "The magnetic order is undecided, since the lowest states are too close to rank with confidence. The values are for one of them. DFT often gives a metal weak moments that the real one lacks, so this one's may not be real.", "This is the lowest state found from seven collinear starts. The list's distances and energies, per Ni, are from rougher runs with fewer k-points, on the structure relaxed from parallel spins. With the two compared states relaxed and with the full k-points, the best other state lies 1.0 meV per Ni higher."]}}